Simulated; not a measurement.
{"formula": "FeP3", "space_group": "P-1", "property": "Seebeck coefficient against doping and temperature", "of": {"carriers": "holes"}, "method": {"name": "Boltzmann equation at a constant relaxation time, on HSE06's bands with spin–orbit coupling, as our own script fitted them to its levels and r²SCAN's", "program": "The DFT code and BoltzTraP2 26.3.1", "known_error": "In our tests on 16 doped crystals with gaps under 1 eV in r²SCAN, it missed 66 measured coefficients by 20 μV/K in the median, and nine in ten by under 70."}, "notes": ["BoltzTraP2 interpolated the bands from 367 k-points that symmetry leaves distinct, and misses further points near the edges by about 3 meV.", "Each mass is that of one parabolic band with as many holes and the same conductivity or Seebeck coefficient.", "The values without an axis are for grains of all orientations side by side. In so low a symmetry the axes are the conductivity's principal ones, which are found anew at each doping and temperature.", "While one sign of carrier conducts, the coefficient depends on how the relaxation time changes with energy, and not on its length. The second set of values has scattering in proportion to the density of states, which in doped crystals missed measurements by more, nearly always falling short, and sometimes had the wrong sign.", "Doping only moves the Fermi level in the static crystal's bands, which is crude at 10²¹ per cm³. Phonon drag and polarons are left out, and whether the crystal can be so doped or so heated isn't calculated.", "The remaining notes are on the crystal's structure and ground state.", "r²SCAN puts the magnetic metals Cr, Fe and Co too low in energy beside many of their compounds, so one that has been made can seem unstable, most of all where that element is among its competing phases."], "caution": "Some of these results are doubtful; see the notes after them.", "structure": {"cell": {"a": 5.659, "b": 5.735, "c": 7.854, "alpha": 111.43, "beta": 97.2, "gamma": 106.74}, "sites": [["Fe", "2i", 0.2236, 0.0878, 0.4576], ["Fe", "2i", 0.2737, 0.803, 0.8716], ["P", "2i", 0.1482, 0.3711, 0.1554], ["P", "2i", 0.1708, 0.0615, 0.7262], ["P", "2i", 0.1893, 0.5059, 0.5648], ["P", "2i", 0.3027, 0.4795, 0.9427], ["P", "2i", 0.3312, 0.0897, 0.1783], ["P", "2i", 0.3539, 0.7395, 0.4163]], "relaxed_in": "r²SCAN", "starting_structure": "a guess, made by putting other elements into another crystal's structure, and relaxing or resizing it with learned potentials"}, "values": {"seebeck_coefficient_microvolt_per_K": null}, "ground_state": {"method": "r²SCAN", "program": "dft", "energy_above_hull_meV_per_atom": 28, "magnetic_order": "none"}, "notes_on_the_results": {"notes": ["The fit to HSE06's levels misses by more than our check allows. So the figures are only a guide, and aren't counted as this crystal's values.", "The bands are r²SCAN's, corrected by a fit to HSE06's own levels at 64 k-points. Near the edges the fit misses a point that is left out of it by about 32 meV, on average.", "The bands have a gap of 1.86 eV, against a gap of 0.90 eV in r²SCAN with spin–orbit coupling.", "Within 0.3 eV of their top, the valence bands have maxima at the zone-boundary point k = (0.5, −0.5, 0) (one valley), at a point near k = (0.03, 0.25, −0.12) (2 valleys, 0.06 eV lower) and at a point near k = (0.01, 0.31, −0.23) (2 valleys, 0.17 eV lower). Here k is in the reciprocal axes of the conventional cell. Near the valence band's top the fit misses one of HSE06's own levels by 52 meV, so a valley there may be only the fit's, and the holes' masses and coefficients may be well off. Near the conduction band's bottom the fit misses one of HSE06's own levels by 51 meV. Valleys with a barrier of under 15 meV between them count as one.", "The undoped values hang on the gap, and the coefficient above all on the assumption that electrons and holes have the same relaxation time. At 900 K they hold only for a perfect crystal, since a real one's defects can outnumber so few carriers. At 900 K the coefficient can be tens of μV/K off, since the sums count no state over 18 kT from the Fermi level. At 300 and 600 K the gap is too wide for the sums to give them.", "The highest power factor is sought among the dopings of 10¹⁷ to 10²¹ per cm³ that give the coefficient the carriers' own sign, and leave the Fermi level within 0.5 eV of the gap. At 900 K it is still rising at one of those limits.", "The remaining notes are on the crystal's structure and ground state.", "At its size, the gap in r²SCAN is typically 20 to 40% too narrow, by our tests, and can be under half the real one."]}, "run_times": {"this_property": ["r²SCAN+SOC single point with band energies, 7 runs (16 atoms, 96 k-points): from 13 s (bands at 14 k-points) to 73 s (bands at 92 k-points) on 16 vCPUs, summing to 5.0 min.", "Gaussian-process model of a hybrid's correction to the bands, 5 runs: 3 to 4 s each on 4 vCPUs (AMD EPYC), summing to 18 s.", "HSE06+SOC single point with band energies, 4 runs (16 atoms, 18 k-points, light settings): from 71 s (bands at 12 k-points) to 2.5 min (bands at 18 k-points) on 16 vCPUs, summing to 7.8 min.", "BoltzTraP2, band interpolation and Boltzmann transport (16 atoms, 14 bands, 367 irreducible k-points): 6 s on 4 vCPUs (AMD EPYC).", "BoltzTraP2, band interpolation and search for valleys (16 atoms, 14 bands, 367 irreducible k-points): 2 s on 4 vCPUs (AMD EPYC).", "Together these used 3.4 vCPU-hours."]}}